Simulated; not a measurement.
{"formula": "Dy4PdGa12", "space_group": "Im-3m", "property": "orbital make-up of the electronic states", "method": {"name": "r²SCAN, with Löwdin's projections of the states", "program": "our DFT code", "known_error": "In our tests on 61 crystals, our DFT code and VASP agreed within 0.05 eV on a centre and 1 point on a share nine times in ten, but another choice of orbitals often changes a share by 10 to 60% of itself, and typically moves a centre by 0.1 eV, or by 0.3 for an early metal's d and 0.7 for a metal's p."}, "notes": ["Our DFT code projects the states on free atoms' orbitals, made orthogonal by Löwdin's method, and our own script averages over energy, so counts and shares are approximate.", "A shell's centre is the mean energy of the middle 80% of its filled states, over all its element's atoms, and its marks are the means around their 10% and 90% points. Its count includes its share of the bonds, so a formally empty shell has one too.", "Energies are from the Fermi level, and states are counted down to −12 eV, or −17 for Dy 5d, Ga 4s and Ga 4p. A shell may have gaps between its marks, so its centre is a mean and needn't be a level. Weight in a distant band can pull a mark far out, and the centre too.", "Densities of states are of both spins, and are converged to about 5%, except beside narrow peaks and in dips. Those at the Fermi level are averaged over about 0.1 eV, so beside a steep edge they take in its tail.", "The rest of the states lies in shells that aren't named, such as most elements' outer s, or in no orbital, as between the atoms. Most metals' empty p shells aren't projected on, so their neighbours' counts and shares take in part of that weight.", "The d shell of Dy is wide enough to take in part of the neighbours' states, so its weight in the filled states and at the Fermi level can be too high.", "The remaining notes are on the crystal's structure and ground state.", "Dy is calculated as trivalent, with its 4f electrons held in the core, so their moment and levels are left out. Its PAW file is pslibrary's, regenerated with an added f projector that was set by agreement with VASP."], "values": {"filled_shells": {"Dy 5d": {"electrons_per_atom": 2.4, "centre_eV": -2.81, "lower_mark_eV": -7.1, "upper_mark_eV": -0.7}, "Pd 4d": {"electrons_per_atom": 9.2, "centre_eV": -3.97, "lower_mark_eV": -5.4, "upper_mark_eV": -2.5}, "Ga 4s": {"electrons_per_atom": 1.1, "centre_eV": -6.45, "lower_mark_eV": -9.9, "upper_mark_eV": -2.2}, "Ga 4p": {"electrons_per_atom": 2.0, "centre_eV": -3.48, "lower_mark_eV": -8.3, "upper_mark_eV": -0.9}}, "states_at_the_fermi_level_per_eV_per_atom": 0.18, "mean_states_per_eV_per_atom_in_ranges_from_the_fermi_level": {"−1.5 to 0 eV": 0.39, "−0.3 to 0 eV": 0.22, "0 to 0.3 eV": 0.26, "0 to 1.5 eV": 0.3}, "shares_at_the_fermi_level_percent": {"Ga 4p": 45, "Dy 5d": 29, "Ga 4s": 20, "Pd 4d": 3, "the rest": 4}, "states_at_the_fermi_level_per_eV_per_atom_of_its_element": {"Dy 5d": 0.23, "Pd 4d": 0.083, "Ga 4s": 0.052, "Ga 4p": 0.12}}, "structure": {"cell": {"a": 8.553}, "sites": [["Dy", "8c", 0.25, 0.25, 0.25], ["Pd", "2a", 0, 0, 0], ["Ga", "12d", 0.25, 0, 0.5], ["Ga", "12e", 0.2974, 0, 0]], "relaxed_in": "r²SCAN", "starting_structure": "a calculated one from the Materials Project"}, "ground_state": {"method": "r²SCAN", "program": "our DFT code", "energy_above_hull_meV_per_atom": 0, "magnetic_order_without_4f_moments": "none"}, "notes_on_the_results": {"notes": ["Within 1.5 eV of the Fermi level the density of states, per eV and atom and averaged over about 0.1 eV, is highest (0.71) at the lower end of that range. Within 1.5 eV of the Fermi level it is lowest (0.16) at −0.05 eV."]}, "run_times": {"this_property": ["Our DFT code, r²SCAN single point with density of states (17 atoms, 6×6×6 k-mesh, 11×11×11 k-mesh for the density of states): 22 s on 16 vCPUs (AMD EPYC)."]}}